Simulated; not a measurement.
{"formula": "C2H2CaO4", "space_group": "P4_32_12", "property": "second-order optical susceptibility", "method": {"name": "the symmetry of the structure as r²SCAN+rVV10 relaxed it, within 0.03 Å", "program": "dft", "known_error": "It is exact for that structure, but the relaxation can lose a weak distortion, and can't find one that the starting structure's symmetry forbids."}, "notes": ["It is zero at low frequency, since the point group allows only d₁₄ = −d₂₅, which Kleinman's symmetry forbids there. At higher frequencies d₁₄ needn't be zero.", "The remaining notes are on the crystal's structure and ground state.", "The gap in r²SCAN+rVV10 is typically 20 to 30% too narrow, by our tests."], "values": {"powder_d_pm_per_V": 0.0, "largest_d_with_pump_and_harmonic_polarised_alike_pm_per_V": 0.0}, "structure": {"cell": {"a": 6.793, "c": 8.912}, "sites": [["Ca", "4a", 0.211, 0.211, 0], ["H", "8b", 0.1086, 0.6733, 0.1855], ["C", "8b", 0.1806, 0.701, 0.0766], ["O", "8b", 0.0552, 0.2784, 0.245], ["O", "8b", 0.1251, 0.7843, 0.4612]], "relaxed_in": "r²SCAN+rVV10", "starting_structure": "a measured one from the Crystallography Open Database"}, "ground_state": {"method": "r²SCAN+rVV10", "program": "dft", "energy_above_hull_meV_per_atom": 147, "magnetic_order": "none"}}